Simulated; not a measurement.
{"formula": "Pd8Ga2As", "space_group": "C2/m", "property": "optical response and colour of a metal", "method": {"name": "r²SCAN", "program": "dft", "known_error": "In our tests on 21 metals, its reflectance near 633 nm missed the measured one by 4 percentage points in the median, but by 19 to 28 in copper, TiN and AuAl₂, and in an earlier test by 38 in VN."}, "notes": ["The spectrum is that of independent particles, without local fields or spin–orbit coupling. The free electrons' damping isn't calculated, but taken as 0.1 eV. The transitions between bands are smeared by 0.1 eV, and their lifetimes, which would smooth peaks and dips, are left out.", "A reflectance is a flat surface's at normal incidence, and the colour is that of its mirror reflection in daylight. They and ε are means over polarisations. The film is free-standing and has that mean ε, and the sunlight is AM1.5G. The sphere is far smaller than the wavelength, and a value for a range is a mean over photon energy.", "The lowest plasmon is taken as the first energy at which ε₁ rises through zero with an ε₂ under 2, or under 5 if that zero is sharp."], "structure": {"cell": {"a": 15.237, "b": 4.108, "c": 5.581, "beta": 106.71}, "sites": [["Pd", "4i", 0.0982, 0, 0.4431], ["Pd", "4i", 0.1571, 0, 0.9652], ["Pd", "4i", 0.2892, 0, 0.6944], ["Pd", "4i", 0.4752, 0, 0.234], ["Ga", "4i", 0.3167, 0, 0.283], ["As", "2a", 0, 0, 0]], "relaxed_in": "r²SCAN", "starting_structure": "a calculated one from the Alexandria database"}, "values": {"unscreened_plasma_energy_of_free_electrons_eV": 3.66, "least_unscreened_plasma_energy_over_polarisations_eV": 3.04, "polarisation_of_plasmon_and_onset": "in the direction in which the crystal conducts best", "lowest_plasmon_eV": null, "interband_onset_eV": null, "reflectance_percent": {"450 nm": 49, "550 nm": 54, "633 nm": 55, "650 nm": 55}, "permittivity_at_633_nm": {"ε1": -2.7, "ε2": 19}, "interband_ε2": {"0.5 eV": 90, "0.75 eV": 50, "1 eV": 31, "1.25 eV": 26, "1.5 eV": 23, "2 eV": 18, "3 eV": 12, "5 eV": 6.2}, "plasmonic_quality_−ε1/ε2_at_633_nm": 0.14, "colour_CIELAB": {"L*": 78, "a*": 1, "b*": 4, "C*": 4}, "sunlight_absorbed_by_an_opaque_piece_percent": 40, "daylight_through_a_10_nm_film_percent": 27, "width_of_hyperbolic_range_eV": 0.0, "absorption_of_a_small_sphere_in_water_um2_per_um3": {"400 to 700 nm": 18, "700 to 1350 nm": 5.7}, "mean_interband_ε2_from_800_to_2500_nm": 39}, "ground_state": {"method": "r²SCAN", "program": "dft", "energy_above_hull_meV_per_atom": 21, "magnetic_order": "none"}, "notes_on_the_results": {"notes": ["The free electrons' plasma energy is 3.66 eV (4.5 along b, 3.3 at 6° from c and 3.0 nearly perpendicular to the bc plane). The plasmon is given for light polarised in the direction in which the crystal conducts best. That polarisation's ε₁ first rises through zero at 6.97 eV, but with an ε₂ of 3.7 that is too damped to count as a plasmon. With such a loss a zero counts only if its width is under a fifth of its energy, and this one's width is 6.15 eV. That polarisation has no plasmon up to 24 eV.", "For light polarised in the direction in which the crystal conducts best, the ε₂ of the transitions between bands is already over 1 at 0.3 eV, the lowest energy that is looked at, so no onset is given.", "At 633 nm, depending on the polarisation, the reflectance runs from 51 to 58%, a contrast of 8 points by the unrounded values.", "The absorption of a small sphere of it in water has no strong, clear peak between 0.5 and 5 eV, but rises to 75 μm² per μm³ by 5 eV. The sphere's plasmon needs ε₁ near −3.5 and a small ε₂.", "From 5.68 eV to 6.96 eV, ε₁ is negative for one polarisation and positive for another, and that is the widest of several such stretches. But to count as hyperbolic it has to be larger in size than ε₂ in both, and no such range is 0.05 eV wide. Within that stretch it comes nearest at 6.68 eV, where ε is −0.38 + 4.0i along b and 0.40 + 4.0i perpendicular to the ab plane."]}, "run_times": {"this_property": ["r²SCAN single point with independent-particle optics (11 atoms, 405 k-points, 187 bands, k·p interpolation between the k-points): 79 s on 16 vCPUs (AMD EPYC)."]}}